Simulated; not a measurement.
{"step": "Ni(tmeda)Cl* + Al(C2H5)3Cl* → Ni(tmeda)(C2H5)Cl* + Al(C2H5)2Cl*", "abbreviations": {"tmeda": "tetramethylethylenediamine, C6H16N2"}, "face": "NiAl(100)", "about": "Part of a network of reactions for the thermal atomic layer deposition of NiAl on itself. The slab was cut from the crystal at rev-vdW-DF2's lattice (a = 2.881 Å), and is 8.6 Å thick, with its lowest 57% of atoms held and Al outermost. In rev-vdW-DF2 its surface energy is 26% above that of the lowest face that was tried, (110), at chemical potentials midway between those of the film's equilibria with its two neighbouring solids. In rev-vdW-DF2's tests of this slab with Cl, CO and an adatom, a finer k-mesh than the energies' moved an energy of adsorption by up to 0.02 eV (1.4%), a wider cell (where the site was the same) by 0.007 eV (0.4%), and more held layers by 0.03 eV (1.9%), where the percentages are of those energies' mean size.", "method": "Plane-wave PAW DFT in our DFT code. rev-vdW-DF2 made the structures and vibrations, from starts that learned potentials proposed, and r²SCAN+rVV10, optB88-vdW and RPBE are single points on those structures. optB88-vdW is close kin to rev-vdW-DF2, so their agreement shows little, and RPBE has no dispersion, so it binds large fragments too weakly. A star marks what is adsorbed. Each fragment is alone in its cell on a clean face, where a film that grows is crowded and rough. Energies are electronic, with no zero-point energy unless they say so. The slab is Al72Ni54, with its lowest 72 atoms held, in a cell of 1.49 nm² by 30 Å, with a dipole correction. Its k-mesh is 2×2 shifted for structures and 3×3 shifted for energies, which are extrapolated from a Gaussian smearing of 0.2 eV. Each energy had a search for lower electronic states. rev-vdW-DF2's also tested for a magnet, and the other methods have spin only where it found one. Wavenumbers are with the slab held still, so by the reduced mass the stretch of a bond to one of its atoms is too low, by up to about half where that atom is much the lighter. Reactants and products are each at their lowest found, and apart, from runs that aren't among those timed here. Atoms count as bonded within 1.22 times the sum of their covalent radii plus 0.1 Å, and hollows of different stacking aren't told apart.", "search": "The learned potential PET-MAD began 36 scans and 80 guesses with the bonds half made, and refined the lowest. Another learned potential climbed from 32 copies of the lowest tops. DFT tried 1 of the lowest paths, and a lower one may exist. Moves between sites and conformers are taken to be faster than the step. One calculator jumped between all these structures, which is the likely cause of any warning on its trajectory's energy.", "known_errors": ["Against 15 barriers of small molecules on Ru, Rh, Ir and NiAl, derived from measurements (three are those of functionals that match molecular beams, one of them RPBE), the mean absolute error was 0.41 eV (46% of the mean size) in rev-vdW-DF2, 0.50 (55%) in r²SCAN+rVV10, 0.35 (39%) in optB88-vdW and 0.16 (18%) in RPBE. On average rev-vdW-DF2 put the 7 from the gas 0.56 eV (77%) too low, the 5 splittings on the surface 0.29 eV (31%) too low and the 3 recombinations 0.28 eV (22%) too high. In rev-vdW-DF2, 29 differences between them of over 0.2 eV (0.87 on average) were 58% off, and 86% had the right sign. So rev-vdW-DF2 missed our pass mark (0.2 eV and 25%, with differences under 50% off and 85% right in sign). RPBE met it. Trends between faces are barely tested. No measured case had a halogen, a precursor or a large ligand, or was on Mo or a silicide.", "In all 26 whole reactions that were checked against tabulated enthalpies (of metal halides, carbonyls and RuO₄), all four methods put the way from the gaseous precursor to the film too far uphill, by a mean 1.6 to 1.9 eV a molecule (47% to 57% of the mean size). Their spread doesn't show this error, and how it's shared among the steps is unknown.", "A random 162 steps were searched again on PET-MAD alone, about three times as hard and from another seed. In rev-vdW-DF2 its top was over 0.1 eV lower (about 14% of a typical barrier) in 24, and that much higher in 11. Only 10 of the lower ones were converged saddles that lead to the products, and those were at most 0.5 eV lower.", "As a test of the program alone, VASP made r²SCAN+rVV10 single points on the same structures for 1099 steps of smaller fragments without spin. Its barriers differed from our DFT code's by a mean 0.004 eV (0.6% of their mean size), and by at most 0.03."], "outcome": "On the lowest proposed path DFT couldn't converge this step's saddle, so the barrier is only an estimate, which may be too high or too low. The top is no stationary point: DFT relaxed it with its reacting coordinates held where PET-MAD's path was highest, and with springs on any other bond within the adsorbate that was about to part. Its distances from the slab were held too, as a first relaxation slid away from that point or was otherwise unsound. ", "reaction_energy_eV": {"rev-vdW-DF2": 1.7, "r²SCAN+rVV10": 1.78, "optB88-vdW": 1.72, "RPBE": 1.64, "range": "0.14 eV, 8% of their mean size (0.08 eV without RPBE)", "signs": "agree"}, "in_rev-vdW-DF2": {"apart": {"Ni(tmeda)Cl*": "Ni to 4 Al and 1 Ni; N to 1 Al; Cl to 1 Al", "Al(C2H5)3Cl*": "C to 1 Al; Cl to 1 Al", "Al(C2H5)2Cl*": "Al to 2 Al; C to 1 Al; Cl to 1 Al", "Ni(tmeda)(C2H5)Cl*": "Ni to 2 Al; H to 1 Al; Cl to 2 Al"}, "at_the_top": {"bonds_to_the_slab_Å": {"Ni1–Al(s)": [2.32, 2.65, 2.65, 2.97], "Cl26–Al(s)": [2.22], "Al27–Al(s)": [2.85, 2.95], "C35–Al(s)": [2.33], "Cl49–Al(s)": [2.33]}, "own_bonds_Å": {"Ni1–N6": 2.18, "C2–N6": 1.49, "N6–C7": 1.48, "N6–C11": 1.5, "C11–C14": 1.53, "C14–N17": 1.46, "N17–C18": 1.46, "N17–C22": 1.46, "Ni1–Cl26": 2.51, "Ni1–C28": 2.04, "Al27–H30": 1.92, "C28–C31": 1.52, "Al27–C35": 2.21, "C35–C38": 1.53, "Al27–C42": 2.0, "C42–C45": 1.54, "Al27–Cl49": 2.42}, "bader_charge_e": -2.52, "bader_charges_e": {"Ni1": -0.41, "C2": 0.29, "N6": -0.9, "C7": 0.29, "C11": 0.27, "C14": 0.33, "N17": -0.96, "C18": 0.34, "C22": 0.33, "Cl26": -0.81, "Al27": 1.58, "C28": -0.19, "C31": -0.02, "C35": -0.79, "C38": 0.01, "C42": -0.61, "C45": 0.03, "Cl49": -0.87}, "work_function_eV": {"clean": 4.24, "with_it": 3.55}, "largest_move_of_a_slab_atom_Å": 0.17, "wavenumbers_cm-1": "8 43 50 59 67 78 84 91 95 97 106 122 125 126 129 139 141 152 154 158 176 177 195 202 210 213 223 231 238 240 251 262 265 281 282 287 303 320 326 334 353 372 401 411 420 441 449 459 474 503 559 610 623 677 752 784 844 873 876 899 934 938 945 953 975 980 983 985 1006 1023 1024 1033 1058 1077 1081 1100 1106 1139 1153 1165 1165 1189 1203 1209 1218 1251 1260 1286 1316 1319 1338 1351 1360 1362 1370 1377 1392 1399 1403 1408 1415 1419 1421 1424 1427 1432 1434 1439 1440 1447 1452 1454 1459 1462 1469 1489 2773 2803 2820 2854 2863 2874 2883 2898 2914 2919 2921 2925 2938 2942 2947 2949 2956 2961 2964 2966 2977 2986 2997 3009 3011 3014 3017 3018 3043 3044 3096"}}, "notes": ["Whatever has over nine atoms other than H is in a wider cell than the rest. Each energy is taken against its own cell's clean slab.", "Past the top further bonds part, to give Al(C2H5)2Cl* + Ni(C2H5)Cl* + tmeda*, so the path doesn't end at the equation's products, and any backward rate follows only from detailed balance."], "doubts": ["Some of these results are doubtful; see the notes after them."], "notes_on_the_results": {"doubts": ["Ni(tmeda)(C2H5)Cl* has a pose 1.27 eV lower in rev-vdW-DF2 that counts as broken, though its Ni–C distance is only 2.58 Å, so its energy depends on where a bond is taken to end."]}, "run_times": ["a search for a fragment's poses with the learned potential PET-MAD (152 atoms): 1,132 s on 16 vCPUs (AMD EPYC).", "a search for a step's saddles with the learned potential PET-MAD (175 atoms): 8,338 s on 16 vCPUs (Intel Xeon).", "rev-vdW-DF2 search for a saddle and its ends in our DFT code, with the learned potential PET-MAD choosing the steps (175 atoms): 11,670 s on 16 vCPUs (Intel Xeon).", "rev-vdW-DF2 relaxation of a slab in our DFT code (126 atoms): 69 s on 16 vCPUs (Intel Xeon).", "rev-vdW-DF2 single point on a slab in our DFT code, with a search for lower electronic states, 3 runs (126 to 175 atoms): 56 to 1,108 s each on 16 vCPUs (Intel Xeon).", "r²SCAN+rVV10 single point on a slab in our DFT code, with a search for lower electronic states, 2 runs (126 to 175 atoms): 297 to 351 s each on 16 vCPUs (AMD EPYC).", "optB88-vdW single point on a slab in our DFT code, with a search for lower electronic states, 2 runs (126 to 175 atoms): 170 to 435 s each on 16 vCPUs (Intel Xeon).", "RPBE single point on a slab in our DFT code, with a search for lower electronic states, 2 runs (126 to 175 atoms): 76 to 358 s each on 16 vCPUs (AMD EPYC, Intel Xeon).", "searches for saddles and their ends with a learned potential, and not DFT (175 atoms): 50 s on one shared H100.", "rev-vdW-DF2 relaxation of a held top in our DFT code, with the learned potential PET-MAD choosing the steps (175 atoms): 201 s on 16 vCPUs (AMD EPYC).", "rev-vdW-DF2 force constants of an adsorbate by finite differences in our DFT code, 9 runs (175 atoms): 982 to 1,931 s each on 16 vCPUs (AMD EPYC, Intel Xeon)."]}